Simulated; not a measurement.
{"formula": "BaAl2Si2", "space_group": "I4/mmm", "property": "surface energy and work function", "of": {"face": "(1 0 1)", "termination": "Si, with Al at 0.43 Å beneath it as cut"}, "method": {"name": "r²SCAN on a slab", "program": "dft", "known_error": "In our r²SCAN tests, work functions were 0.2 eV too low on average and up to 0.7 (37 faces of 16 crystals), and five elements' mean surface energies within 21% of measurement; compounds' are untested."}, "notes": ["The surface stress is rough: in our test on one face of a metal, it went from 0.8 to 1.9 N/m with the mesh and the thickness.", "The cut breaks 13.8 Ba–Si (3.48 Å), 6.9 Al–Al (2.93 Å) and 6.9 Al–Si (2.54 Å) bonds per nm², for the two new faces together.", "The slab is bare and stoichiometric. A learned potential (PET-OMat) chose its cut and starting positions, from which r²SCAN relaxed it. A reconstruction may have been missed, and no other thickness was tried.", "The remaining notes are on the crystal's structure and ground state.", "A real form can lie above another if it is made at high pressure or temperature. DFT can also misrank two forms, as r²SCAN puts rutile above anatase, and hcp Co above bcc."], "values": {"surface_energy_J_per_m2": 0.8, "work_function_eV": 4.28, "tensile_surface_stress_averaged_over_directions_N_per_m": -0.1, "outer_atoms_move_out_from_slab_middle_A": {"Si": -0.07}}, "structure": {"cell": {"a": 4.15, "c": 13.359}, "sites": [["Ba", "2a", 0, 0, 0], ["Al", "4d", 0, 0.5, 0.25], ["Si", "4e", 0, 0, 0.3596]], "relaxed_in": "r²SCAN", "starting_structure": "a calculated one from the Materials Project", "slab": {"atoms": 20, "thickness_A": 15.9, "surface_cell": {"a": 4.15, "b": 7.3, "gamma": 106.5}}}, "ground_state": {"method": "r²SCAN", "program": "dft", "energy_above_hull_meV_per_atom": 12, "magnetic_order": "none"}, "notes_on_the_results": {"notes": ["Another cut of this face gives 0.82 J/m².", "The remaining notes are on the crystal's structure and ground state.", "The crystal lies 12 meV per atom above another structure of this formula, a measured one (COD 4308097) in space group Pnma."]}, "run_times": {"this_property": ["The learned potential PET-OMat, first guess at the structure, which DFT may not use (5 atoms): 9 s on 4 vCPUs (AMD EPYC).", "The learned potential PET-OMat, screening and relaxations of candidate slabs, 3 runs (at most 112 atoms): from 39 s (1 face) to 4.5 min (12 faces) on 16 vCPUs (AMD EPYC), summing to 6.0 min.", "r²SCAN relaxation in a fixed cell, 4 runs (cell with vacuum): from 13 s (20 atoms, 49 k-points, 4 steps) to 38 s (40 atoms, 25 k-points, 5 steps) on 16 vCPUs (AMD EPYC), summing to 1.7 min.", "r²SCAN single point, 6 runs: from 10 s (20 atoms, 100 k-points, cell with vacuum) to 50 s (40 atoms, 56 k-points, cell with vacuum) on 16 vCPUs (AMD EPYC), summing to 2.4 min.", "r²SCAN single point, 2 runs (5 atoms): 65 s (1,848 k-points) and 69 s (1,904 k-points) on 4 vCPUs (AMD EPYC).", "Together these used 2.8 vCPU-hours.", "These runs were for 4 cuts of its faces together."]}}